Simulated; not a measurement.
{"formula": "CsPbTa6Cl18", "space_group": "P-31c", "property": "electric field gradients and quadrupole couplings", "method": {"name": "r²SCAN", "program": "dft", "known_error": "In our tests on 74 crystals, none a known magnet or with a U, 83 quadrupole couplings lay typically 10% from the measured ones, but small ones can be far off, and in four salts with nearly degenerate d orbitals Fe's Mössbauer splittings were mostly 1.6 to 3 times too large."}, "notes": ["The gradients are for atoms at rest. Vzz is the tensor's principal value of largest size. A coupling is the size of eQVzz/h, for the isotope's tabulated quadrupole moment Q (Stone, IAEA, INDC(NDS)-0833, 2021). A site's number counts its element's sites in the structure's order.", "Spin–orbit coupling is left out, which can move the gradients at and beside Pb and Ta. In our tests it moved some heavy elements' by next to nothing, and Bi's in Bi₂Se₃ by over half.", "We haven't compared a gradient at Pb with measurement, so the known error doesn't cover it.", "The gradients are those of the magnetic state, whose order, uneven filling of the orbitals or slight distortion can give a site a gradient or an asymmetry that the structure's symmetry forbids. Where it makes a site's atoms differ, the largest is given. An NQR line leaves out the hyperfine field of that order, which would split it.", "The remaining notes are on the crystal's structure and ground state.", "Without spin–orbit coupling, the gap in r²SCAN of a compound of Pb, Bi or Po can be far wider than the real one, as it is in PbTe and Bi₂Te₃.", "r²SCAN can choose the wrong magnetic order, or give one to a crystal that really has none."], "caution": "The crystal's structure or ground state is in some doubt; see the notes after the results.", "structure": {"cell": {"a": 9.378, "c": 17.429}, "sites": [["Cs", "2c", "1/3", "2/3", 0.25], ["Pb", "2d", "2/3", "1/3", 0.25], ["Ta", "12i", 0.0281, 0.1923, 0.5684], ["Cl", "12i", 0.0322, 0.2252, 0.3398], ["Cl", "12i", 0.0576, 0.4305, 0.6554], ["Cl", "12i", 0.1591, 0.4172, 0]], "relaxed_in": "r²SCAN", "starting_structure": "a measured one from the Crystallography Open Database"}, "values": {"sites": {"Cs": {"Vzz_1e21_V_per_m2": 3.8, "asymmetry": 0.0, "isotope": "133Cs", "quadrupole_coupling_size_MHz": 0.316, "highest_NQR_line_MHz": 0.068}, "Pb": {"Vzz_1e21_V_per_m2": -0.107, "asymmetry": 0.0}, "Ta": {"Vzz_1e21_V_per_m2": -21.4, "asymmetry": 0.04, "isotope": "181Ta", "quadrupole_coupling_size_MHz": 1638, "highest_NQR_line_MHz": 351}, "Cl1": {"Vzz_1e21_V_per_m2": -8.2, "asymmetry": 0.68, "Vzz_axis": "at 89° to its shortest bond (to Ta)", "isotope": "35Cl", "quadrupole_coupling_size_MHz": 16.2, "highest_NQR_line_MHz": 8.69}, "Cl2": {"Vzz_1e21_V_per_m2": 11.4, "asymmetry": 0.49, "Vzz_axis": "at 13° to its shortest bond (to Ta)", "isotope": "35Cl", "quadrupole_coupling_size_MHz": 22.5, "highest_NQR_line_MHz": 11.7}, "Cl3": {"Vzz_1e21_V_per_m2": -8.21, "asymmetry": 0.63, "Vzz_axis": "at 89° to its shortest bond (to Ta)", "isotope": "35Cl", "quadrupole_coupling_size_MHz": 16.2, "highest_NQR_line_MHz": 8.62}}}, "ground_state": {"method": "r²SCAN", "program": "dft", "energy_above_hull_meV_per_atom": 0, "magnetic_order": "ferromagnetic", "kind_of_order_is_decided_in_this_method": false}, "notes_on_the_results": {"notes": ["By Löwdin's projections, Cl1's p orbital along the axis of Vzz holds 1.86 electrons, and the two across it 1.71 each on average; Cl2's p orbital along the axis of Vzz holds 1.71 electrons, and the two across it 1.90 each on average; Cl3's p orbital along the axis of Vzz holds 1.85 electrons, and the two across it 1.71 each on average. These counts move charge from anions to cations, so they compare only between sites with like neighbours, and to about 0.03 electron. In our tests an imbalance of under 0.2 electron followed the gradient poorly.", "The remaining notes are on the crystal's structure and ground state.", "The magnetic order is undecided, since the lowest states are too close to rank with confidence.", "The ground state's band edges weren't searched for again with spin–orbit coupling, so its gap with that may be too wide."]}, "run_times": {"this_property": ["r²SCAN single point with electric field gradients, 2 runs (52 atoms, spin-polarised): 91 s (48 k-points) and 2.6 min (75 k-points) on 16 vCPUs (AMD EPYC).", "r²SCAN single point (52 atoms, 75 k-points, spin-polarised): 2.5 min on 16 vCPUs (AMD EPYC).", "Together these used 1.8 vCPU-hours."]}}